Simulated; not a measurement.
{"formula": "Ti6Pb2O", "space_group": "P-3m1", "property": "magnetic moments under pressure", "method": {"name": "r²SCAN, from cells of slightly less and more volume with the shape and atoms relaxed, at 0 K", "program": "dft", "known_error": "In our tests of r²SCAN on three strongly magnetic metals, the net moment's fall with pressure was within 12% of the measured one in two of them, but three times too small in YFe₂, and in 29 crystals whose d ln m/d ln V was 1 or more, another meta-GGA found no magnetic order in half, and typically differed by a factor of two in the rest."}, "notes": ["The values leave out spin–orbit coupling."], "caution": "Some of these results are doubtful; see the notes after them.", "values": {"log_moment_slope_with_log_volume": 7.53, "hydrostatic_bulk_modulus_GPa": 115}, "structure": {"cell": {"a": 5.992, "c": 4.808}, "sites": [["Ti", "6i", 0.1612, 0.8388, 0.2655], ["Pb", "2d", "1/3", "2/3", 0.7626], ["O", "1a", 0, 0, 0]], "relaxed_in": "r²SCAN", "starting_structure": "a calculated one from the Open Quantum Materials Database"}, "ground_state": {"method": "r²SCAN", "program": "dft", "energy_above_hull_meV_per_atom": 0, "magnetic_order": "antiferromagnetic", "kind_of_order_is_decided_in_this_method": false}, "notes_on_the_results": {"notes": ["With 2% less and more volume (steps of 0.02 in ln V), and the shape and atoms relaxed, in the same magnetic order, the pressure changes by +2.42 and −2.19 GPa, which is a bulk modulus of 115 GPa. Each 1% of volume changes a by 0.37% and c by 0.26%.", "The integral of the spin density's size, which is 0.33 μB per atom, changes by −15.17% when squeezed and by +14.95% when stretched, so d ln m/d ln V is 7.53.", "Its elastic constants didn't settle whether the structure is mechanically stable, and these results are for it with its symmetry kept.", "The remaining notes are on the crystal's structure and ground state.", "The magnetic order is undecided, since the lowest states are too close to rank with confidence. DFT often gives a metal weak moments that the real one lacks, so this one's may not be real.", "In its magnetic order, a distortion strains the crystal by up to 0.4% and shifts atoms by up to 0.03 Å, which is averaged out in the structure that is given."]}, "run_times": {"this_property": ["r²SCAN relaxation in a fixed cell, 9 runs (9 atoms, 576 k-points, spin-polarised): from 48 s (2 steps) to 4.6 min (4 steps) on 16 vCPUs (AMD EPYC), summing to 15 min."]}}